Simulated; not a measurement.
{"formula": "Rb2Hg2Bi", "space_group": "Immm", "property": "relaxed structure and formation energy", "method": {"name": "r²SCAN+rVV10", "program": "our DFT code"}, "notes": ["A learned potential took the relaxation's first steps, and DFT finished it. No distortion of lower symmetry was looked for, except any that an order of spins or orbitals brings, so the crystal may be unstable against one.", "The hull is built from a list of measured and predicted phases of these elements, in the same method. Most of those were relaxed by a learned potential and then loosely by DFT, which in a few left the potential's cell as it was.", "The states at the Fermi level are averaged over about 0.1 eV.", "The formation energy is relative to bcc Rb, solid Hg and rhombohedral Bi.", "Our list of phases has no other structure of this formula, so none was compared."], "values": {"formation_energy_eV_per_atom": -0.37, "energy_above_hull_meV_per_atom": 3, "cohesive_energy_eV_per_atom": 1.51, "band_gap_eV": 0.0, "states_at_fermi_level_per_eV_per_atom": 0.3, "unenhanced_sommerfeld_coefficient_mJ_per_K2_per_mol_of_atoms": 0.7, "density_g_per_cm3": 7.15, "volume_Å3_per_atom": 36.28, "magnetic_order": "none", "formation_energy_with_spin_orbit_eV_per_atom": -0.383, "band_gap_with_spin_orbit_eV": 0.0, "states_at_fermi_level_with_spin_orbit_per_eV_per_atom": 0.41, "dimensions_of_bonding": 3, "is_polar": false, "nearest_neighbours_Å": {"Hg–Hg": 3.12, "Hg–Bi": 3.18, "Rb–Hg": 3.59}, "neighbours": {"Rb": "6 Hg (2 at 3.59 and 4 at 3.65 Å), 4 Bi (2 at 3.98 and 2 at 4.03 Å) and 5 Rb (1 at 4.10 and 4 at 4.41 Å)", "Hg": "1 Hg at 3.12 Å, 2 Bi at 3.18 Å and 6 Rb (2 at 3.59 and 4 at 3.65 Å)", "Bi": "4 Hg at 3.18 Å and 8 Rb (4 at 3.98 and 4 at 4.03 Å) [icosahedron]"}, "lowest_mixture_of_other_formulas": [{"formula": "Rb4HgBi2", "space_group": "R-3m", "share_of_atoms": 0.438, "formation_energy_eV_per_atom": -0.476, "structure_is_from": "OQMD"}, {"formula": "Rb2Hg7", "space_group": "P-3m1", "share_of_atoms": 0.338, "formation_energy_eV_per_atom": -0.236, "structure_is_from": "the Materials Project"}, {"formula": "RbHgBi", "space_group": "P6_3mc", "share_of_atoms": 0.225, "formation_energy_eV_per_atom": -0.377, "structure_is_from": "OQMD"}], "energy_above_that_mixture_meV_per_atom": 3}, "structure": {"cell": {"a": 5.185, "b": 6.821, "c": 10.257}, "sites": [["Rb", "4i", 0, 0, 0.3003], ["Hg", "4g", 0, 0.271, 0], ["Bi", "2b", 0, 0.5, 0.5]], "relaxed_in": "r²SCAN+rVV10", "before_relaxation": {"source": "a guess, made by putting other elements into another crystal's structure, and relaxing or resizing it with learned potentials", "space_group": "Immm", "cell": {"a": 5.143, "b": 6.777, "c": 10.74}, "sites": [["Rb", "4i", 0, 0, 0.2964], ["Hg", "4g", 0, 0.2754, 0], ["Bi", "2b", 0, 0.5, 0.5]]}}, "notes_on_the_results": {"notes": ["The values with spin–orbit coupling rest on a further run, with no atom moved. All the others leave it out. In our tests on six compounds, our DFT code and VASP differed by 0.01 eV per atom on average in the coupling's effect on the formation energy. The coupling's change in the states at the Fermi level is only rough, above all near a band's edge, since its tetrahedra aren't corrected for the bands' curvature.", "The relaxed crystal is itself among the listed phases, one built by analogy with a form of K₂Hg₂Bi.", "No lower state came from starting with parallel spins."], "on_the_method": {"known_error": "On compounds with a large volume per atom in our tests, it missed measured formation enthalpies by 0.06 eV per atom and volumes by 1.7% on average. Its competing phases and elements may have used any of our builds. Put on one zero, their energies agreed within 0.13 meV per atom in nine of ten, but about one magnetic run in fifty ended in another state."}}, "run_times": {"relaxation_and_ground_state": ["The learned potential PET-MAD, first guess at the structure, which DFT may not use (5 atoms): 8 s on 4 vCPUs (AMD EPYC).", "Our DFT code, r²SCAN+rVV10 single point, 4 runs (5 atoms): from 11 s (192 k-points, light settings) to 21 s (72 k-points, spin-polarised) on 4 vCPUs (Intel Xeon), summing to 63 s.", "Our DFT code, r²SCAN+rVV10 relaxation, 2 runs (5 atoms, 6 steps): 6 s (240 k-points) and 17 s (576 k-points) on 16 vCPUs.", "Our DFT code, r²SCAN+rVV10 single point with band energies (5 atoms, 256 k-points, bands at 210 k-points): 10 s on 16 vCPUs (Intel Xeon).", "Our DFT code, r²SCAN+rVV10 single point with density of states (5 atoms, 128 k-points, 1,024-point k-mesh for the density of states): 6 s on 16 vCPUs (Intel Xeon).", "Our DFT code, r²SCAN+rVV10+SOC single point with density of states (5 atoms, 128 k-points, 1,024-point k-mesh for the density of states): 21 s on 16 vCPUs (Intel Xeon).", "Together these used 21 vCPU-minutes."]}}